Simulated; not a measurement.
{"formula": "EuRu2Ge2", "space_group": "I4/mmm", "property": "plasma frequency and Fermi velocity", "method": {"name": "r²SCAN", "program": "The DFT code and BoltzTraP2 26.3.1", "known_error": "In our tests on 28 metals, its plasma frequencies missed the measured ones by 13% in the median and were mostly too high, most of all in the magnets Fe and FeSn, at 1.7 and 2.6 times the measured."}, "notes": ["BoltzTraP2 interpolated the bands from 525 irreducible k-points. The sums over the Fermi surface are at 300 K, without spin–orbit coupling. The plasma frequency is Drude's, unscreened. All electrons are taken to have one mean free path λ, which isn't calculated. Correlations that make electrons heavier are left out.", "These are the figures of the magnetic order that is given, and can change much with that order.", "The remaining notes are on the crystal's structure and ground state.", "r²SCAN puts Eu's filled 4f levels too high, which narrows the gap of a compound of divalent Eu or closes it, and its volume can be 5% too small.", "r²SCAN can choose the wrong magnetic order in a metal."], "values": {"plasma_frequency_eV": 2.92, "rms_fermi_velocity_1e5_m_per_s": 2.96, "resistivity_times_mean_free_path_1e-16_ohm_m2": 19.7, "lowest_plasma_frequency_eV": 2.89, "highest_plasma_frequency_eV": 2.93, "resistivity_times_mean_free_path_along_best_axis_1e-16_ohm_m2": 19.1, "resistivity_times_mean_free_path_along_worst_axis_1e-16_ohm_m2": 20.1, "spin_polarisation_of_current_percent": -6}, "structure": {"cell": {"a": 4.282, "c": 10.095}, "sites": [["Eu", "2a", 0, 0, 0], ["Ru", "4d", 0, 0.5, 0.25], ["Ge", "4e", 0, 0, 0.3633]], "relaxed_in": "r²SCAN", "starting_structure": "a calculated one from the Materials Project"}, "ground_state": {"method": "r²SCAN", "program": "dft", "energy_above_hull_meV_per_atom": 0, "magnetic_order": "ferromagnetic"}, "notes_on_the_results": {"notes": ["The plasma frequency is 2.93 eV in the ab plane and 2.89 along c, with a root mean square of 2.92.", "The resistivity times λ is 20.1 × 10⁻¹⁶ Ω m² in the ab plane and 19.1 along c, with a harmonic mean of 19.7.", "The mean plasma frequency is 2.00 eV for the majority spin and 2.13 eV for the minority spin, which add in squares. In these sums the two spins have 0.52 and 0.17 states per eV and atom, with root-mean-square velocities of 2.34 and 4.34 × 10⁵ m/s. With one relaxation time, the current's spin polarisation is 6%, in favour of the minority spin."]}, "run_times": {"this_property": ["r²SCAN single point with band energies (5 atoms, 1,024 k-points, bands at 89 k-points, spin-polarised): 25 s on 4 vCPUs (AMD EPYC).", "r²SCAN single point with band energies, 4 runs (5 atoms, 1,024 k-points, spin-polarised): from 12 s (bands at 180 k-points) to 19 s (bands at 320 k-points) on 16 vCPUs (AMD EPYC), summing to 61 s.", "BoltzTraP2, band interpolation and Boltzmann transport, 3 runs (5 atoms, 16 bands): from 12 s (180 irreducible k-points) to 18 s (89 irreducible k-points) on 4 vCPUs, summing to 42 s.", "Together these used 21 vCPU-minutes."]}}